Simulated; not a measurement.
{"material": "In₀.₄₃₇₅Al₀.₁₂₅Ga₀.₄₃₇₅P/Ge on Ge(110)", "family": "junctions between semiconductors of different families", "design": {"substrate": "Ge", "face": "110", "first": "In0.4375Al0.125Ga0.4375P", "second": "Ge"}, "junction": "In₀.₄₃₇₅Al₀.₁₂₅Ga₀.₄₃₇₅P/Ge on Ge(110)", "substrate": "Ge", "face": "110", "method": "VASP. Each layer is strained to the substrate's lattice and relaxed in r²SCAN+rVV10. Its band edges are HSE06's, plus the shift that spin–orbit coupling gives the valence edge in r²SCAN. A superlattice of the two, relaxed in r²SCAN, lines them up. An alloy's conduction edge is the centre of its lowest unfolded valley. Its valence edge comes from the centre of its cell's three top levels, split again by the standard three-band formula, with its parents' calculated splitting under this strain and the cell's own strength of spin–orbit coupling.", "check_against_measurements": {"summary": "Against 14 measured junctions between families, the barrier for holes missed by 0.38 eV on average and by up to 0.75. Ten have germanium or its tin alloy as one side, six of them from one laboratory, and all ten steps came out too large in size. Only two join a III–V to a II–VI, and both came out about 0.2 eV too small. The other two, with silicon and copper chloride, came out 0.6 eV too small, and silicon-rich layers were left out of these rules after that was seen. Ten were measured on (001), where the offset depends on the interface's make-up, and all were calculated on (110). Barriers for electrons missed by 0.34 on average, their changes were no better than predicting none, and the gaps weren't scored.", "properties": {"barrier for holes": {"bar": "missed, with values 0.38 eV off on average against a bar of 0.34, though its error in a change is 0.17 where predicting no change has 0.49", "least_change_taken_as_resolved": "0.65 eV"}}, "failed": {"barrier for electrons": "an error in a change of 0.34 eV, against a bar of 0.17 and 0.33 for predicting no change"}}, "limits": "The atoms are at rest and the interfaces abrupt. Each layer is taken as coherent and uniform, whether or not it could be grown so. This method's gaps are mostly too small, by up to about 0.3 eV in cubic III–V compounds, 0.5 in cubic II–VI ones and 0.9 in ZnO, so it can close a narrow gap that is really open. Real interfaces between families mix and dope each other, which is left out. Against the centre of the top levels in cells of 256 atoms, in r²SCAN without spin–orbit coupling, an alloy's valence edge was mostly within 0.04 eV, but up to 0.12 too low in alloys of very unlike anions, whose highest, partly localised level lay up to 0.18 above it. The small cell also mixes the valleys, so the conduction edge can lie 0.3 eV above the cell's lowest level, and is then uncertain by about 0.1.", "definition": "A barrier is the step in energy that a carrier meets in passing from the first layer into the second, as the mean of the superlattice's two interfaces. For electrons it is the second layer's conduction edge less the first's, and for holes the first layer's valence edge less the second's.", "barriers_eV": {"HSE06": {"electrons": -0.311, "holes": -1.018}, "HSE06 with spin–orbit coupling": {"electrons": -0.311, "holes": -1.095}}, "alignment_as_calculated": "of type I, with both carriers in the second layer, though its smaller barrier is near enough to zero for the method's error to change the type", "first_layer": {"material": "In0.4375Al0.125Ga0.4375P", "cell": "one special quasirandom structure of 32 atoms", "unstrained_a_by_Vegards_law_A": 5.635, "mean_strain_in_plane_percent": 0.27, "strain_along_growth_axis_percent": -0.24, "mean_tensile_stress_in_plane_GPa": 0.5, "mean_bond_lengths_A": {"Al–P": 2.383, "Ga–P": 2.378, "In–P": 2.53}, "band_gap_eV": {"HSE06": 2.141, "HSE06 with spin–orbit coupling": 2.121}, "HSE06_valleys_above_conduction_edge_eV": {"Γ": [0.0], "X": [0.15, 0.15, 0.07], "Δ": [0.18, 0.19, 0.09], "L": [0.2, 0.2, 0.25, 0.28]}, "splitting_of_top_two_valence_bands_from_its_parents_under_this_strain_eV": 0.021, "small_cells_own_highest_level_above_the_valence_edge_eV": 0.038, "structure_before_relaxing": {"cell_A": [[7.99, 0.0, 0.0], [0.0, 11.3, 0.0], [0.0, 0.0, 7.956]], "symbols": ["In", "P", "In", "P", "In", "P", "In", "P", "In", "P", "Ga", "P", "Ga", "P", "In", "P", "Al", "P", "Ga", "P", "Ga", "P", "In", "P", "Ga", "P", "Ga", "P", "Ga", "P", "Al", "P"], "positions_A": [[0.0, 0.0, 0.995], [0.0, 1.412, 2.984], [1.998, 2.825, 2.984], [1.998, 4.238, 0.995], [0.0, 0.0, 4.973], [0.0, 1.412, 6.962], [1.998, 2.825, 6.962], [1.998, 4.238, 4.973], [0.0, 5.65, 0.995], [0.0, 7.062, 2.984], [1.998, 8.475, 2.984], [1.998, 9.888, 0.995], [0.0, 5.65, 4.973], [0.0, 7.062, 6.962], [1.998, 8.475, 6.962], [1.998, 9.888, 4.973], [3.995, 0.0, 0.995], [3.995, 1.412, 2.984], [5.993, 2.825, 2.984], [5.993, 4.238, 0.995], [3.995, 0.0, 4.973], [3.995, 1.412, 6.962], [5.993, 2.825, 6.962], [5.993, 4.238, 4.973], [3.995, 5.65, 0.995], [3.995, 7.062, 2.984], [5.993, 8.475, 2.984], [5.993, 9.888, 0.995], [3.995, 5.65, 4.973], [3.995, 7.062, 6.962], [5.993, 8.475, 6.962], [5.993, 9.888, 4.973]]}, "structure_after_relaxing": {"cell_A": [[7.99, 0.0, 0.0], [0.0, 11.3, 0.0], [0.0, 0.0, 7.95]], "symbols": ["In", "P", "In", "P", "In", "P", "In", "P", "In", "P", "Ga", "P", "Ga", "P", "In", "P", "Al", "P", "Ga", "P", "Ga", "P", "In", "P", "Ga", "P", "Ga", "P", "Ga", "P", "Al", "P"], "positions_A": [[-0.037, -0.056, 1.034], [-0.108, 1.538, 2.981], [2.054, 2.853, 3.002], [2.108, 4.355, 0.99], [-0.038, -0.053, 4.928], [0.005, 1.416, 6.956], [2.062, 2.85, 6.929], [2.001, 4.445, 4.963], [-0.034, 5.7, 1.024], [0.001, 7.197, 3.07], [2.049, 8.454, 3.002], [2.091, 9.863, 1.107], [-0.038, 5.718, 4.929], [-0.105, 7.092, 6.858], [2.049, 8.445, 6.944], [2.102, 9.888, 4.863], [4.03, -0.069, 1.031], [4.106, 1.329, 2.993], [5.937, 2.856, 3.003], [5.881, 4.24, 1.098], [4.031, -0.061, 4.933], [3.999, 1.205, 6.948], [5.935, 2.846, 6.934], [5.975, 4.331, 4.863], [4.031, 5.692, 1.029], [3.998, 7.066, 2.983], [5.945, 8.445, 3.001], [5.895, 9.749, 0.996], [4.022, 5.699, 4.937], [4.107, 6.959, 6.96], [5.945, 8.435, 6.942], [5.883, 9.775, 4.97]]}}, "second_layer": {"material": "Ge", "cell": "four atoms", "unstrained_a_by_Vegards_law_A": 5.65, "mean_strain_in_plane_percent": 0.0, "strain_along_growth_axis_percent": -0.0, "mean_tensile_stress_in_plane_GPa": -0.1, "mean_bond_lengths_A": {"Ge–Ge": 2.447}, "band_gap_eV": {"HSE06": 0.812, "HSE06 with spin–orbit coupling": 0.716}, "HSE06_valleys_above_conduction_edge_eV": {"L": [-0.0, -0.0, 0.0, 0.0], "Γ": [0.09], "Δ": [0.24, 0.24, 0.24], "X": [0.44, 0.44, 0.44]}, "r2SCAN_splitting_of_top_two_valence_bands_eV": 0.0, "structure_before_relaxing": {"cell_A": [[3.995, 0.0, 0.0], [0.0, 5.65, 0.0], [0.0, 0.0, 3.995]], "symbols": ["Ge", "Ge", "Ge", "Ge"], "positions_A": [[0.0, 0.0, 0.999], [0.0, 1.412, 2.996], [1.998, 2.825, 2.996], [1.998, 4.238, 0.999]]}, "structure_after_relaxing": {"cell_A": [[3.995, 0.0, 0.0], [0.0, 5.65, 0.0], [0.0, 0.0, 3.995]], "symbols": ["Ge", "Ge", "Ge", "Ge"], "positions_A": [[0.0, 0.0, 0.999], [0.0, 1.412, 2.996], [1.998, 2.825, 2.996], [1.998, 4.238, 0.999]]}}, "superlattice_before_relaxing": {"cell_A": [[7.99, 0.0, 0.0], [0.0, 11.3, 0.0], [0.0, 0.0, 31.881]], "symbols": ["In", "P", "In", "P", "In", "P", "In", "P", "In", "P", "Ga", "P", "Ga", "P", "In", "P", "Al", "P", "Ga", "P", "Ga", "P", "In", "P", "Ga", "P", "Ga", "P", "Ga", "P", "Al", "P", "In", "P", "In", "P", "In", "P", "In", "P", "In", "P", "Ga", "P", "Ga", "P", "In", "P", "Al", "P", "Ga", "P", "Ga", "P", "In", "P", "Ga", "P", "Ga", "P", "Ga", "P", "Al", "P", "Ge", "Ge", "Ge", "Ge", "Ge", "Ge", "Ge", "Ge", "Ge", "Ge", "Ge", "Ge", "Ge", "Ge", "Ge", "Ge", "Ge", "Ge", "Ge", "Ge", "Ge", "Ge", "Ge", "Ge", "Ge", "Ge", "Ge", "Ge", "Ge", "Ge", "Ge", "Ge", "Ge", "Ge", "Ge", "Ge", "Ge", "Ge", "Ge", "Ge", "Ge", "Ge", "Ge", "Ge", "Ge", "Ge", "Ge", "Ge", "Ge", "Ge", "Ge", "Ge", "Ge", "Ge", "Ge", "Ge", "Ge", "Ge", "Ge", "Ge", "Ge", "Ge", "Ge", "Ge"], "positions_A": [[7.953, 11.244, 1.034], [7.882, 1.538, 2.981], [2.054, 2.853, 3.002], [2.108, 4.355, 0.99], [7.952, 11.247, 4.928], [0.005, 1.416, 6.956], [2.062, 2.85, 6.929], [2.001, 4.445, 4.963], [7.956, 5.7, 1.024], [0.001, 7.197, 3.07], [2.049, 8.454, 3.002], [2.091, 9.863, 1.107], [7.953, 5.718, 4.929], [7.885, 7.092, 6.858], [2.049, 8.445, 6.944], [2.102, 9.888, 4.863], [4.03, 11.231, 1.031], [4.106, 1.329, 2.993], [5.937, 2.856, 3.003], [5.881, 4.24, 1.098], [4.031, 11.239, 4.933], [3.999, 1.205, 6.948], [5.935, 2.846, 6.934], [5.975, 4.331, 4.863], [4.031, 5.692, 1.029], [3.998, 7.066, 2.983], [5.945, 8.445, 3.001], [5.895, 9.749, 0.996], [4.022, 5.699, 4.937], [4.107, 6.959, 6.96], [5.945, 8.435, 6.942], [5.883, 9.775, 4.97], [7.953, 11.244, 8.984], [7.882, 1.538, 10.932], [2.054, 2.853, 10.952], [2.108, 4.355, 8.941], [7.952, 11.247, 12.878], [0.005, 1.416, 14.906], [2.062, 2.85, 14.879], [2.001, 4.445, 12.914], [7.956, 5.7, 8.974], [0.001, 7.197, 11.02], [2.049, 8.454, 10.952], [2.091, 9.863, 9.058], [7.953, 5.718, 12.879], [7.885, 7.092, 14.808], [2.049, 8.445, 14.895], [2.102, 9.888, 12.813], [4.03, 11.231, 8.981], [4.106, 1.329, 10.943], [5.937, 2.856, 10.953], [5.881, 4.24, 9.048], [4.031, 11.239, 12.883], [3.999, 1.205, 14.898], [5.935, 2.846, 14.884], [5.975, 4.331, 12.813], [4.031, 5.692, 8.979], [3.998, 7.066, 10.933], [5.945, 8.445, 10.951], [5.895, 9.749, 8.946], [4.022, 5.699, 12.888], [4.107, 6.959, 14.91], [5.945, 8.435, 14.892], [5.883, 9.775, 12.92], [7.99, 0.0, 16.899], [7.99, 1.412, 18.897], [1.998, 2.825, 18.897], [1.998, 4.238, 16.899], [7.99, 0.0, 20.894], [7.99, 1.412, 22.892], [1.998, 2.825, 22.892], [1.998, 4.238, 20.894], [7.99, 0.0, 24.889], [7.99, 1.412, 26.887], [1.998, 2.825, 26.887], [1.998, 4.238, 24.889], [7.99, 0.0, 28.885], [7.99, 1.412, 30.882], [1.998, 2.825, 30.882], [1.998, 4.238, 28.885], [7.99, 5.65, 16.899], [7.99, 7.062, 18.897], [1.998, 8.475, 18.897], [1.998, 9.888, 16.899], [7.99, 5.65, 20.894], [7.99, 7.062, 22.892], [1.998, 8.475, 22.892], [1.998, 9.888, 20.894], [7.99, 5.65, 24.889], [7.99, 7.062, 26.887], [1.998, 8.475, 26.887], [1.998, 9.888, 24.889], [7.99, 5.65, 28.885], [7.99, 7.062, 30.882], [1.998, 8.475, 30.882], [1.998, 9.888, 28.885], [3.995, 0.0, 16.899], [3.995, 1.412, 18.897], [5.993, 2.825, 18.897], [5.993, 4.238, 16.899], [3.995, 0.0, 20.894], [3.995, 1.412, 22.892], [5.993, 2.825, 22.892], [5.993, 4.238, 20.894], [3.995, 0.0, 24.889], [3.995, 1.412, 26.887], [5.993, 2.825, 26.887], [5.993, 4.238, 24.889], [3.995, 0.0, 28.885], [3.995, 1.412, 30.882], [5.993, 2.825, 30.882], [5.993, 4.238, 28.885], [3.995, 5.65, 16.899], [3.995, 7.062, 18.897], [5.993, 8.475, 18.897], [5.993, 9.888, 16.899], [3.995, 5.65, 20.894], [3.995, 7.062, 22.892], [5.993, 8.475, 22.892], [5.993, 9.888, 20.894], [3.995, 5.65, 24.889], [3.995, 7.062, 26.887], [5.993, 8.475, 26.887], [5.993, 9.888, 24.889], [3.995, 5.65, 28.885], [3.995, 7.062, 30.882], [5.993, 8.475, 30.882], [5.993, 9.888, 28.885]]}, "superlattice_after_relaxing": {"cell_A": [[7.99, 0.0, 0.0], [0.0, 11.3, 0.0], [0.0, 0.0, 31.881]], "symbols": ["In", "P", "In", "P", "In", "P", "In", "P", "In", "P", "Ga", "P", "Ga", "P", "In", "P", "Al", "P", "Ga", "P", "Ga", "P", "In", "P", "Ga", "P", "Ga", "P", "Ga", "P", "Al", "P", "In", "P", "In", "P", "In", "P", "In", "P", "In", "P", "Ga", "P", "Ga", "P", "In", "P", "Al", "P", "Ga", "P", "Ga", "P", "In", "P", "Ga", "P", "Ga", "P", "Ga", "P", "Al", "P", "Ge", "Ge", "Ge", "Ge", "Ge", "Ge", "Ge", "Ge", "Ge", "Ge", "Ge", "Ge", "Ge", "Ge", "Ge", "Ge", "Ge", "Ge", "Ge", "Ge", "Ge", "Ge", "Ge", "Ge", "Ge", "Ge", "Ge", "Ge", "Ge", "Ge", "Ge", "Ge", "Ge", "Ge", "Ge", "Ge", "Ge", "Ge", "Ge", "Ge", "Ge", "Ge", "Ge", "Ge", "Ge", "Ge", "Ge", "Ge", "Ge", "Ge", "Ge", "Ge", "Ge", "Ge", "Ge", "Ge", "Ge", "Ge", "Ge", "Ge", "Ge", "Ge", "Ge", "Ge"], "positions_A": [[7.976, 11.21, 0.982], [7.883, 1.412, 3.003], [2.049, 2.719, 2.971], [2.097, 4.198, 0.921], [7.951, 11.109, 4.935], [0.005, 1.281, 6.963], [2.06, 2.718, 6.899], [2.001, 4.318, 4.932], [7.967, 5.601, 1.016], [0.003, 7.054, 3.09], [2.048, 8.31, 2.959], [2.085, 9.751, 1.058], [7.953, 5.591, 4.944], [7.885, 6.957, 6.873], [2.046, 8.316, 6.91], [2.104, 9.756, 4.82], [4.016, 11.167, 1.083], [4.101, 1.211, 3.051], [5.94, 2.727, 2.963], [5.891, 4.118, 1.033], [4.033, 11.104, 4.958], [3.999, 1.077, 6.954], [5.939, 2.714, 6.896], [5.974, 4.208, 4.827], [4.016, 5.589, 1.001], [3.995, 6.916, 2.989], [5.947, 8.298, 3.0], [5.91, 9.722, 1.067], [4.018, 5.573, 4.945], [4.104, 6.83, 6.961], [5.947, 8.299, 6.934], [5.882, 9.635, 4.966], [7.954, 11.12, 9.001], [7.881, 1.405, 10.964], [2.055, 2.713, 10.932], [2.108, 4.215, 8.919], [7.954, 11.101, 12.909], [-0.001, 1.266, 14.962], [2.023, 2.776, 14.907], [1.995, 4.309, 12.889], [7.959, 5.561, 8.987], [0.001, 7.07, 11.03], [2.049, 8.323, 10.912], [2.091, 9.733, 9.022], [7.954, 5.574, 12.881], [7.895, 6.924, 14.852], [2.008, 8.382, 14.885], [2.1, 9.754, 12.763], [4.03, 11.098, 8.973], [4.109, 1.195, 10.928], [5.937, 2.726, 10.92], [5.883, 4.104, 9.014], [4.032, 11.097, 12.861], [3.996, 1.182, 14.8], [5.967, 2.78, 14.872], [5.978, 4.204, 12.766], [4.028, 5.554, 8.971], [3.996, 6.931, 10.918], [5.945, 8.31, 10.911], [5.896, 9.622, 8.924], [4.016, 5.562, 12.873], [4.082, 6.905, 14.862], [5.974, 8.332, 14.853], [5.889, 9.631, 12.87], [7.961, 0.045, 16.946], [7.982, 1.547, 18.889], [1.995, 2.963, 18.925], [2.004, 4.365, 16.942], [7.991, 0.143, 20.895], [7.99, 1.554, 22.892], [2.0, 2.962, 22.922], [1.998, 4.361, 20.924], [7.991, 0.132, 24.879], [7.993, 1.54, 26.87], [1.995, 2.962, 26.902], [1.999, 4.38, 24.911], [7.996, 0.149, 28.873], [7.996, 1.546, 30.862], [2.049, 2.897, 30.856], [2.011, 4.374, 28.9], [7.97, 5.743, 16.902], [7.984, 7.215, 18.874], [1.994, 8.621, 18.944], [1.992, 9.978, 16.933], [7.991, 5.779, 20.87], [7.991, 7.198, 22.872], [1.999, 8.611, 22.925], [1.995, 10.027, 20.935], [7.99, 5.79, 24.875], [7.992, 7.187, 26.88], [1.995, 8.61, 26.933], [1.998, 10.02, 24.926], [7.994, 5.789, 28.884], [7.988, 7.2, 30.869], [2.038, 8.551, 30.903], [2.011, 10.034, 28.935], [4.016, 0.042, 16.872], [3.999, 1.547, 18.843], [5.991, 2.961, 18.947], [5.982, 4.331, 16.948], [3.992, 0.14, 20.867], [3.996, 1.546, 22.883], [5.991, 2.963, 22.93], [5.99, 4.371, 20.934], [3.997, 0.134, 24.891], [3.997, 1.555, 26.889], [6.0, 2.96, 26.928], [5.994, 4.376, 24.927], [3.996, 0.154, 28.892], [3.998, 1.408, 30.984], [5.951, 2.892, 30.901], [5.985, 4.376, 28.935], [4.01, 5.75, 16.926], [3.999, 7.226, 18.888], [5.993, 8.632, 18.906], [5.992, 9.887, 16.813], [3.992, 5.781, 20.878], [3.995, 7.196, 22.884], [5.991, 8.612, 22.904], [5.993, 10.032, 20.908], [3.998, 5.793, 24.893], [3.998, 7.207, 26.891], [6.0, 8.612, 26.927], [5.995, 10.018, 24.914], [3.997, 5.792, 28.88], [4.008, 7.091, 30.94], [5.961, 8.555, 30.89], [5.986, 10.044, 28.928]]}, "run_times": ["r²SCAN+rVV10 relaxation of a strained layer in VASP, 2 runs (4 to 32 atoms): 65 to 1,672 s each on 16 vCPUs (AMD EPYC, Intel Xeon).", "r²SCAN and HSE06 levels of a strained layer in VASP, 2 runs (4 to 32 atoms): 246 to 2,364 s each on 16 vCPUs (AMD EPYC, Intel Xeon).", "r²SCAN levels of a strained layer, without and with spin–orbit coupling, in VASP, 2 runs (4 to 32 atoms): 62 to 604 s each on 16 vCPUs (AMD EPYC, Intel Xeon).", "r²SCAN relaxation of the superlattice in VASP (128 atoms): 2,970 s on 60 vCPUs (Intel Xeon)."]}